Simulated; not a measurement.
{"formula": "C17H16ClNO2", "space_group": "P-1", "property": "Bader charges", "method": {"name": "r²SCAN+rVV10, with Bader's analysis of the density", "program": "our DFT code", "known_error": "In our tests on over 100 crystals, our DFT code's and VASP's mean charges of an element differed by 0.01 e in the median, and by about 0.3 e at most, in perchlorates, where our DFT code's match a calculation with all the electrons."}, "notes": ["Sites are numbered by element in the order of the structure's list, and are given only where an element's atoms differ by 0.05 e or more.", "A Bader charge is not an oxidation state: in a salt it's usually smaller, and in an alloy it also counts how the atoms share the space.", "Our own script averages the atoms' charges, and gives any maximum of the density on a bond between two like atoms of a non-metal or metalloid to those atoms.", "The remaining notes are on the crystal's structure and ground state.", "In a crystal of molecules, the gap in r²SCAN+rVV10 was typically 35 to 45% narrower than by G₀W₀ in our tests."], "structure": {"cell": {"a": 7.848, "b": 8.502, "c": 11.248, "alpha": 105.91, "beta": 95.05, "gamma": 96.85}, "sites": [["C", "2i", 0.0178, 0.4501, 0.1864], ["C", "2i", 0.0136, 0.3967, 0.8231], ["C", "2i", 0.0826, 0.6348, 0.7486], ["C", "2i", 0.1514, 0.3277, 0.7701], ["C", "2i", 0.1996, 0.88, 0.4805], ["C", "2i", 0.1833, 0.1644, 0.7864], ["C", "2i", 0.2151, 0.5629, 0.6912], ["C", "2i", 0.2519, 0.409, 0.7005], ["C", "2i", 0.2814, 0.3138, 0.4275], ["C", "2i", 0.314, 0.8969, 0.0716], ["C", "2i", 0.3373, 0.7964, 0.4143], ["C", "2i", 0.3627, 0.7397, 0.044], ["C", "2i", 0.3604, 0.1461, 0.8326], ["C", "2i", 0.4033, 0.3011, 0.5329], ["C", "2i", 0.4278, 0.0321, 0.1479], ["C", "2i", 0.4094, -0.0109, 0.8064], ["C", "2i", 0.477, 0.2822, 0.9061], ["H", "2i", 0.066, 0.6697, 0.1272], ["H", "2i", 0.0582, 0.7563, 0.7447], ["H", "2i", 0.1099, 0.9098, 0.4129], ["H", "2i", 0.1262, 0.8007, 0.5259], ["H", "2i", 0.1706, 0.3699, 0.4608], ["H", "2i", 0.1877, 0.914, 0.0339], ["H", "2i", 0.2567, 0.9944, 0.5514], ["H", "2i", 0.2368, 0.1904, 0.3635], ["H", "2i", 0.2853, 0.6785, 0.3453], ["H", "2i", 0.2945, 0.6267, 0.6395], ["H", "2i", 0.2748, 0.6339, 0.9842], ["H", "2i", 0.3476, 0.3873, 0.3746], ["H", "2i", 0.3192, 0.885, 0.7481], ["H", "2i", 0.409, 0.8738, 0.3666], ["H", "2i", 0.3906, 0.1544, 0.1701], ["H", "2i", 0.4404, 0.4045, 0.9238], ["O", "2i", 0.0628, 0.0507, 0.7658], ["O", "2i", 0.4583, 0.7651, 0.5076], ["N", "2i", 0.3879, 0.3382, 0.6487], ["Cl", "2i", 0.1833, 0.3601, 0.1131]], "relaxed_in": "r²SCAN+rVV10", "starting_structure": "a measured one from the Crystallography Open Database"}, "values": {"mean_charges_e": {"C": 0.18, "H": 0.06, "O": -1.17, "N": -1.38, "Cl": -0.26}, "charges_of_unlike_sites_e": {"C1": 0.03, "C2": 0.01, "C3": -0.01, "C4": -0.04, "C5": -0.01, "C6": 1.01, "C7": -0.04, "C8": 0.47, "C9": -0.03, "C10": -0.04, "C11": 0.43, "C12": -0.03, "C13": -0.03, "C14": 1.38, "C15": -0.02, "C16": -0.03, "C17": -0.03, "H1": 0.1, "H2": 0.11, "H3": 0.06, "H4": 0.01, "H5": 0.04, "H6": 0.07, "H7": 0.02, "H8": 0.08, "H9": 0.05, "H10": 0.08, "H11": 0.05, "H12": 0.06, "H13": 0.06, "H14": 0.06, "H15": 0.06, "H16": 0.05}, "mean_basin_volumes_Å3": {"C": 9.9, "H": 6.5, "O": 16.6, "N": 15.0, "Cl": 30.2}}, "ground_state": {"method": "r²SCAN+rVV10", "program": "our DFT code", "energy_above_hull_meV_per_atom": 229, "magnetic_order": "none"}, "notes_on_the_results": {"notes": ["The remaining notes are on the crystal's structure and ground state.", "Its volume ends 8% smaller than in the measured structure from which it began. The calculation leaves out thermal and zero-point expansion."]}, "run_times": {"this_property": ["Our DFT code, r²SCAN+rVV10 single point with Bader charges (74 atoms, 72 k-points): 97 s on 16 vCPUs (Intel Xeon)."]}}